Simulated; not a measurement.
{"formula": "Rb2FeO4", "space_group": "Pnma", "property": "relaxed structure and formation energy", "method": {"name": "r²SCAN+U (U = 2.5 eV on Fe)", "program": "dft", "known_error": "On oxides and halides with a U in our tests, it missed measured formation enthalpies by 0.03 eV per atom and volumes by 1% on average. Its competing phases and elements may have used any of our builds. Put on one zero, their energies agreed within 0.13 meV per atom in nine of ten, but about one magnetic run in fifty ended in another state."}, "notes": ["A learned potential took the relaxation's first steps, and DFT finished it. No distortion of lower symmetry was looked for, except any that an order of spins or orbitals brings, so the crystal may be unstable against one.", "The energies of the metals with a U, and of O₂, F₂ and Cl₂, each have a shift that is fitted to measured formation enthalpies.", "A label such as Rb1 counts that element's sites, in the structure's order.", "The formation energy is relative to bcc Rb, Fe's fitted energy and O₂'s fitted energy.", "Our list of phases has no other structure of this formula, so none was compared.", "The relaxed crystal is itself among the listed phases, one from the Materials Project.", "In our tests on oxides, the gap in r²SCAN with a U missed measured ones by 0.5 eV on average, and was about as often too wide as too narrow.", "r²SCAN+U can choose the wrong magnetic order, or give one to a crystal that really has none."], "caution": "Some of these results are doubtful; see the notes after them.", "values": {"formation_energy_eV_per_atom": -1.404, "energy_above_hull_meV_per_atom": 60, "band_gap_eV": 2.19, "gap_is_direct": true, "least_direct_gap_eV": 2.19, "density_g_per_cm3": 3.78, "volume_Å3_per_atom": 18.23, "magnetic_order": "antiferromagnetic", "kind_of_order_is_decided_in_this_method": false, "net_moment_μB_per_formula_unit": 0.0, "dimensions_of_bonding": 3, "is_polar": false, "nearest_neighbours_Å": {"Fe–O": 1.64, "Rb–O": 2.84}, "neighbours": {"Rb1": "9 O at 2.84 to 3.21 Å", "Rb2": "11 O at 2.93 to 3.56 Å and 4 Fe (1 at 3.44, 1 at 3.54 and 2 at 3.60 Å)", "Fe": "4 O (3 at 1.64 and 1 at 1.65 Å) [FeO₄ tetrahedron]", "O1": "1 Fe at 1.65 Å and 5 Rb (4 at 2.84 to 3.03 and 1 at 3.41 Å)", "O2": "1 Fe at 1.64 Å and 5 Rb at 2.93 to 3.56 Å", "O3": "1 Fe at 1.64 Å and 5 Rb at 2.88 to 3.29 Å"}, "shortest_distances_of_other_pairs_Å": {"Rb–Rb": 3.94}, "lowest_mixture_of_other_formulas": [{"formula": "RbFeO2", "space_group": "Pbca", "share_of_atoms": 0.571, "formation_energy_eV_per_atom": -1.784, "structure_is_from": "the Materials Project"}, {"formula": "RbO2", "space_group": "Immm", "share_of_atoms": 0.429, "formation_energy_eV_per_atom": -1.037, "structure_is_from": "the Materials Project"}], "energy_above_that_mixture_meV_per_atom": 60}, "structure": {"cell": {"a": 8.006, "b": 6.001, "c": 10.625}, "sites": [["Rb", "4c", 0.0171, 0.25, 0.1943], ["Rb", "4c", 0.3354, 0.25, 0.908], ["Fe", "4c", 0.2649, 0.25, 0.579], ["O", "4c", 0.2035, 0.25, 0.4313], ["O", "4c", 0.4689, 0.25, 0.5886], ["O", "8d", 0.1894, 0.0268, 0.6479]], "relaxed_in": "r²SCAN+U (U = 2.5 eV on Fe)", "before_relaxation": {"source": "a calculated one from the Materials Project", "space_group": "Pnma", "cell": {"a": 7.986, "b": 5.999, "c": 10.616}, "sites": [["Rb", "4c", 0.0149, 0.25, 0.1954], ["Rb", "4c", 0.3369, 0.25, 0.9096], ["Fe", "4c", 0.2667, 0.25, 0.5797], ["O", "4c", 0.2009, 0.25, 0.4323], ["O", "4c", 0.4718, 0.25, 0.5863], ["O", "8d", 0.1921, 0.0264, 0.6497]]}}, "notes_on_the_results": {"notes": ["The hull is built from a list of measured and predicted phases of these elements, in the same method. Most of those were relaxed by a learned potential and then loosely by DFT, which in a few left the potential's cell as it was. Where a further search of such a phase's structure and magnetic order ended lower and lowers the hull, that result counts.", "The lowest orders that were compared lie within 1 meV per magnetic atom of each other, so in this method the crystal would order only below about 10 K, if at all, unless other pairs of spins couple more strongly.", "The magnetic order is undecided, since the lowest states are too close to rank with confidence.", "The gap depends on the order: in r²SCAN+U and on the same k-points, another state, with a net moment of 2.0 μB per formula unit, has a gap that is 0.14 eV narrower.", "Occupations of the d shells' natural orbitals, out of 1 for each spin, with U = 2.5 eV on Fe: Fe, majority 0.99 × 2, 0.60 × 3 and minority 0.49 × 3, 0.40, 0.39.", "The electrons with a U may settle in several states, and this is the lowest that a search found in this cell.", "The band gap is direct, at the zone-boundary point k = (0.5, 0, 0). Here k is in the reciprocal axes of the conventional cell."]}, "run_times": {"relaxation_and_ground_state": ["The learned potential PET-OMat, first guess at the structure, which DFT may not use (28 atoms): 8 s on 4 vCPUs (AMD EPYC).", "r²SCAN+U single point, 11 runs (28 atoms): from 12 s (24 k-points, light settings) to 74 s (24 k-points, spin-polarised) on 4 vCPUs, summing to 6.8 min.", "r²SCAN+U single point, 18 runs (spin-polarised): from 9 s (28 atoms, 24 k-points, light settings) to 1.9 min (56 atoms, 48 k-points) on 16 vCPUs, summing to 8.6 min.", "r²SCAN+U search for the lowest filling of the orbitals, 3 runs (28 atoms, 8 k-points, spin-polarised, light settings): 48 s to 7.6 min each on 4 vCPUs, summing to 12 min.", "r²SCAN+U relaxation (28 atoms, 24 k-points, spin-polarised, 5 steps): 38 s on 16 vCPUs (Intel Xeon).", "r²SCAN+U single point with band energies, 3 runs (28 atoms, 96 k-points, spin-polarised): from 43 s (bands at 32 k-points) to 2.1 min (bands at 48 k-points) on 16 vCPUs, summing to 4.4 min.", "Together these used 4.9 vCPU-hours."]}}